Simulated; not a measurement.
{"formula": "CaInMo2O8", "space_group": "I-4", "property": "effective masses", "method": {"name": "r²SCAN+U without spin–orbit coupling or phonons, as the bare bands' conductivity masses, averaged over each edge's carriers at 300 K", "program": "The DFT code and BoltzTraP2 26.3.1"}, "notes": ["A carrier's mass is the harmonic mean over directions.", "The distance to the next band is the least at one k-point, among the states within 0.1 eV of the edge.", "Spin–orbit coupling on its heavy atoms can change the masses markedly.", "The moments are held in their order, which a real crystal may have lost at 300 K. Another order, even of nearly the same energy, can halve or double a heavy mass.", "Values are capped at 50 mₑ. A heavier mass is only rough, and the interpolation's noise can make it far too light.", "These masses can depend strongly on the U, and with the same U two codes differed by a quarter in one of our tests. Real carriers in such a crystal may hop as small polarons, which are left out.", "The remaining notes are on the crystal's structure and ground state.", "The gap in r²SCAN+U may be too narrow, but a U on Mo or W can also open a gap in a crystal that is really a metal.", "r²SCAN+U can choose the wrong magnetic order, or give one to a crystal that really has none.", "A U can give moments to a compound with one d electron that really has none, as it does the metal SrVO₃, and VO₂, whose ions really pair."], "caution": "Some of these results are doubtful; see the notes after them.", "structure": {"cell": {"a": 5.094, "c": 11.222}, "sites": [["Ca", "2a", 0, 0, 0], ["In", "2c", 0, 0.5, 0.25], ["Mo", "2b", 0, 0, 0.5], ["Mo", "2d", 0, 0.5, 0.75], ["O", "8g", 0.1682, 0.2413, 0.4142], ["O", "8g", 0.186, 0.7572, 0.8302]], "relaxed_in": "r²SCAN+U (U = 2.7 eV on Mo)", "starting_structure": "a calculated one from the Alexandria database"}, "values": {"electron_mass_mₑ": 4.9, "electron_masses_by_direction_mₑ": {"in the ab plane": 3.5, "along c": 29}, "electron_density_of_states_mass_mₑ": 11, "effective_density_of_conduction_states_at_300_K_per_cm3": 8.8e+20, "distance_to_the_next_conduction_band_of_its_spin_eV": 0.0, "hole_mass_mₑ": 4.3, "hole_masses_by_direction_mₑ": {"in the ab plane": 2.9, "along c": "over 50"}, "hole_density_of_states_mass_mₑ": 6.7, "effective_density_of_valence_states_at_300_K_per_cm3": 4.3e+20, "distance_to_the_next_valence_band_of_its_spin_eV": 2.01}, "ground_state": {"method": "r²SCAN+U", "program": "dft", "energy_above_hull_meV_per_atom": 60, "magnetic_order": "antiferromagnetic"}, "notes_on_the_results": {"notes": ["Holes: 2.92 mₑ in the ab plane and 91 along c, with a harmonic mean of 4.32. Their density-of-states mass, with all bands and valleys, is 6.65 mₑ. At the edge's own wavevector, the next band of its spin lies 2.23 eV lower. Among the states within 0.1 eV of the edge, that vertical distance falls to about 2.01 eV.", "The magnetic cell is twice as large as the crystal's primitive cell. That folds the bands, so the next band can be the same one, brought from another wavevector."], "on_the_method": {"known_error": "We have no test on magnets or on bands as narrow as its electrons' and holes', whose masses depend strongly on the functional and the U, and whose real carriers often hop as small polarons."}}, "run_times": {"this_property": ["r²SCAN+U single point with band energies, 7 runs (24 atoms, 128 k-points, spin-polarised): from 28 s (bands at 2 k-points) to 2.5 min (bands at 320 k-points) on 16 vCPUs (AMD EPYC), summing to 11 min.", "BoltzTraP2, band interpolation and Boltzmann transport (24 atoms, 12 bands, 617 irreducible k-points): 39 s on 4 vCPUs (AMD EPYC).", "Together these used 2.9 vCPU-hours."]}}